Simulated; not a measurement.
{"formula": "GeSeBr2", "space_group": "Pnna", "property": "orbital make-up of the electronic states", "method": {"name": "r²SCAN+rVV10, with Löwdin's projections of the states", "program": "our DFT code", "known_error": "In our tests on 61 crystals, our DFT code and VASP agreed within 0.05 eV on a centre and 1 point on a share nine times in ten, but another choice of orbitals often changes a share by 10 to 60% of itself, and typically moves a centre by 0.1 eV, or by 0.3 for an early metal's d and 0.7 for a metal's p."}, "notes": ["Our DFT code projects the states on free atoms' orbitals, made orthogonal by Löwdin's method, and our own script averages over energy, so counts and shares are approximate.", "A shell's centre is the mean energy of the middle 80% of its filled states, over all its element's atoms, and its marks are the means around their 10% and 90% points. Its count includes its share of the bonds, so a formally empty shell has one too.", "Energies are from the valence-band top, and states are counted down to −17 eV. A shell may have gaps between its marks, so its centre is a mean and needn't be a level. Weight in a distant band can pull a mark far out, and the centre too.", "The shares of the highest filled and the lowest empty state are means over any states that are degenerate with them. Those within 0.3 eV can differ, since a flatter band nearby can outweigh that state.", "The rest of the states lies in shells that aren't named, such as most elements' outer s, or in no orbital, as between the atoms.", "These states are calculated without spin–orbit coupling, which would split Br 4p and Se 4p.", "The remaining notes are on the crystal's structure and ground state.", "The gap of a halide in r²SCAN+rVV10 is typically 25 to 35% too narrow, by our tests."], "structure": {"cell": {"a": 5.826, "b": 5.433, "c": 15.861}, "sites": [["Ge", "4c", 0.25, 0, 0.1736], ["Se", "4d", -0.0069, 0.25, 0.25], ["Br", "8e", 0.0101, 0.7281, 0.4111]], "relaxed_in": "r²SCAN+rVV10", "starting_structure": "a calculated one from the Alexandria database"}, "values": {"filled_shells": {"Ge 4s": {"electrons_per_atom": 1.2, "centre_eV": -9.51, "lower_mark_eV": -15.2, "upper_mark_eV": -6.7}, "Ge 4p": {"electrons_per_atom": 2.1, "centre_eV": null, "lower_mark_eV": null, "upper_mark_eV": -2.6}, "Se 4p": {"electrons_per_atom": 4.3, "centre_eV": -1.9, "lower_mark_eV": -5.4, "upper_mark_eV": -0.2}, "Br 4p": {"electrons_per_atom": 5.2, "centre_eV": -2.04, "lower_mark_eV": -4.4, "upper_mark_eV": -0.8}}, "shares_within_0.3_eV_of_the_valence_band_top_percent": {"Se 4p": 72, "Br 4p": 26, "Ge 4p": 1, "the rest": 1}, "shares_within_0.3_eV_of_the_conduction_band_bottom_percent": {"Ge 4s": 34, "Se 4p": 29, "Br 4p": 26, "Ge 4p": 4, "the rest": 7}, "shares_of_the_highest_filled_state_percent": {"Se 4p": 72, "Br 4p": 26, "the rest": 1}, "shares_of_the_lowest_empty_state_percent": {"Ge 4s": 37, "Br 4p": 30, "Se 4p": 23, "Ge 4p": 1, "the rest": 9}}, "ground_state": {"method": "r²SCAN+rVV10", "program": "our DFT code", "energy_above_hull_meV_per_atom": 12, "magnetic_order": "none"}, "notes_on_the_results": {"notes": ["Part of Ge 4p lies far down, among the s bands, which pull its lower mark down to −14.0 eV, and can pull its centre too, which comes out at −5.74 eV, so neither is given as a value."]}, "run_times": {"this_property": ["Our DFT code, r²SCAN+rVV10 single point with density of states (16 atoms, 75 k-points, 400-point k-mesh for the density of states): 53 s on 16 vCPUs (Intel Xeon)."]}}